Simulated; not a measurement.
{"formula": "Ca2La2Y3", "space_group": "Cmmm", "property": "magnetic ground state among collinear orders", "method": {"name": "r²SCAN", "program": "dft", "known_error": "On metals with no moment on V to Ni or in an f shell in our tests, it told rightly whether a magnet has a net moment or is an antiferromagnet in 4 of 7, gave moments to 7 of 18 that have no magnetic order, and made weak magnets' moments several times too large. Its competing phases and elements may have used any of our builds. Put on one zero, their energies agreed within 0.13 meV per atom in nine of ten, but about one magnetic run in fifty ended in another state."}, "caution": "Some of these results are doubtful; see the notes after them.", "values": {"magnetic_order": "none", "kind_of_order_is_decided_in_this_method": true, "net_moment_μB_per_formula_unit": 0.0}, "structure": {"cell": {"a": 5.636, "b": 25.626, "c": 3.553}, "sites": [["Ca", "4i", 0, 0.2092, 0], ["La", "4j", 0, 0.3681, 0.5], ["Y", "2c", 0.5, 0, 0.5], ["Y", "4i", 0, 0.067, 0]], "relaxed_in": "r²SCAN", "starting_structure": "a calculated one from the Alexandria database"}, "ground_state": {"method": "r²SCAN", "program": "dft", "energy_above_hull_meV_per_atom": 102}, "notes_on_the_results": {"notes": ["No moments are counted, by the atomic spheres and the net moment, but the run that gives the ground state's energy is spin-polarised, which the real crystal may not be. Its spin density's absolute value adds up to 0.06 μB per atom. Other results here may be for a state without spin."]}}